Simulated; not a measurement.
{"step": "acac* → CH3C(O)CHC(CH2)O* + H*", "abbreviations": {"acac": "acetylacetonate, C5H7O2"}, "face": "Ru(0001)", "about": "Part of a network of reactions for the thermal atomic layer deposition of Ru on itself. The slab was cut from the crystal at rev-vdW-DF2's lattice (a = 2.711, c = 4.276 Å), and is 6.4 Å thick, with its lowest 50% of atoms held. In rev-vdW-DF2's tests of this slab with Cl, CO and an adatom, a finer k-mesh than the energies' moved an energy of adsorption by up to 0.01 eV (0.5%), a wider cell (where the site was the same) by 0.01 eV (0.6%), and more held layers by 0.07 eV (3.3%), where the percentages are of those energies' mean size.", "method": "Plane-wave PAW DFT in our DFT code. rev-vdW-DF2 made the structures and vibrations, from starts that learned potentials proposed, and r²SCAN+rVV10, optB88-vdW and RPBE are single points on those structures. optB88-vdW is close kin to rev-vdW-DF2, so their agreement shows little, and RPBE has no dispersion, so it binds large fragments too weakly. A star marks what is adsorbed. Each fragment is alone in its cell on a clean face, where a film that grows is crowded and rough. Energies are electronic, with no zero-point energy unless they say so. The slab is Ru64, with its lowest 32 atoms held, in a cell of 1.02 nm² by 25 Å, with a dipole correction. Its k-mesh is 2×2 shifted for structures and 3×3 shifted for energies, which are extrapolated from a Gaussian smearing of 0.2 eV. Each energy had a search for lower electronic states. rev-vdW-DF2's also tested for a magnet, and the other methods have spin only where it found one. Wavenumbers are with the slab held still, so by the reduced mass the stretch of a bond to one of its atoms is too low, by up to about half where that atom is much the lighter. Reactants and products are each at their lowest found, and apart, from runs that aren't among those timed here. Atoms count as bonded within 1.22 times the sum of their covalent radii plus 0.1 Å, and hollows of different stacking aren't told apart.", "search": "The learned potential PET-MAD began 18 scans and 40 guesses with the bonds half made, and refined the lowest, which it also tried at 24 other places. Another learned potential climbed from 32 copies of the lowest tops. DFT tried 3 of the lowest paths, and a lower one may exist. Moves between sites and conformers are taken to be faster than the step. One calculator jumped between all these structures, which is the likely cause of any warning on its trajectory's energy.", "known_errors": ["Against 15 barriers of small molecules on Ru, Rh, Ir and NiAl, derived from measurements (three are those of functionals that match molecular beams, one of them RPBE), the mean absolute error was 0.41 eV (46% of the mean size) in rev-vdW-DF2, 0.50 (55%) in r²SCAN+rVV10, 0.35 (39%) in optB88-vdW and 0.16 (18%) in RPBE. On average rev-vdW-DF2 put the 7 from the gas 0.56 eV (77%) too low, the 5 splittings on the surface 0.29 eV (31%) too low and the 3 recombinations 0.28 eV (22%) too high. In rev-vdW-DF2, 29 differences between them of over 0.2 eV (0.87 on average) were 58% off, and 86% had the right sign. So rev-vdW-DF2 missed our pass mark (0.2 eV and 25%, with differences under 50% off and 85% right in sign). RPBE met it. Trends between faces are barely tested. No measured case had a halogen, a precursor or a large ligand, or was on Mo or a silicide.", "A random 162 steps were searched again on PET-MAD alone, about three times as hard and from another seed. In rev-vdW-DF2 its top was over 0.1 eV lower (about 14% of a typical barrier) in 24, and that much higher in 11. Only 10 of the lower ones were converged saddles that lead to the products, and those were at most 0.5 eV lower.", "As a test of the program alone, VASP made r²SCAN+rVV10 single points on the same structures for 1099 steps of smaller fragments without spin. Its barriers differed from our DFT code's by a mean 0.004 eV (0.6% of their mean size), and by at most 0.03."], "outcome": "The top is a saddle that was converged on DFT's forces, with a negative curvature along its mode. DFT relaxations from its two sides gave the structures before and after it. Those could stop at 0.05 eV/Å, so either may be a shelf and no true minimum.", "top_above_the_reactants_eV": {"rev-vdW-DF2": 0.24, "r²SCAN+rVV10": 0.12, "optB88-vdW": 0.34, "RPBE": 0.34, "range": "0.22 eV, 85% of their mean size (0.22 eV without RPBE)"}, "reaction_energy_eV": {"rev-vdW-DF2": -0.54, "r²SCAN+rVV10": -0.72, "optB88-vdW": -0.45, "RPBE": -0.41, "range": "0.31 eV, 58% of their mean size (0.27 eV without RPBE)", "signs": "agree"}, "rates": {"about": "By transition-state theory, at kT/h over the highest in free energy of the top and the two sides, with no tunnelling, diffusion or count of equivalent paths. Where two fragments meet, a constant is per site, and is to be multiplied by both coverages. The adsorbate's atoms vibrate harmonically on a rigid slab, with imaginary modes and those under 50 cm⁻¹ raised to that, which understates the entropy of what is loosely bound.", "°C": [200, 300, 400], "forward": {"rev-vdW-DF2_zero_point_change_to_the_top_eV": -0.16, "rev-vdW-DF2_prefactor_over_the_top_at_300_°C_per_s": "9.0e+12", "log10_rate_constant_per_s": {"rev-vdW-DF2": [12.0, 12.2, 12.4], "r²SCAN+rVV10": [13.0, 13.1, 13.1], "optB88-vdW": [11.0, 11.4, 11.7], "RPBE": [11.0, 11.4, 11.7], "range": [2.0, 1.7, 1.4], "range_without_RPBE": [2.0, 1.7, 1.4]}}, "backward": {"rev-vdW-DF2_zero_point_change_to_the_top_eV": -0.02, "rev-vdW-DF2_prefactor_over_the_top_at_300_°C_per_s": "1.4e+13", "log10_rate_constant_per_s": {"rev-vdW-DF2": [5.0, 6.5, 7.5], "r²SCAN+rVV10": [4.0, 5.7, 6.9], "optB88-vdW": [4.8, 6.4, 7.4], "RPBE": [5.3, 6.7, 7.7], "range": [1.3, 1.0, 0.8], "range_without_RPBE": [1.0, 0.8, 0.6]}}}, "in_rev-vdW-DF2": {"apart": {"acac*": "C to 1 Ru (×2); O to 2 Ru (×2); C to 2 Ru", "CH3C(O)CHC(CH2)O*": "C to 1 Ru (×2); O to 1 Ru (×2)", "H*": "H to 3 Ru"}, "along_the_path": {"before": {"eV_against_the_top_on_the_structures_mesh": -0.06, "parting_C10–H13_Å": 1.2, "bonded": "O to 1 Ru (×2); C to 1 Ru (×3); H to 1 Ru"}, "top": {"eV_against_the_top_on_the_structures_mesh": 0.0, "parting_C10–H13_Å": 1.43, "bonded": "O to 1 Ru (×2); C to 1 Ru (×3); H to 1 Ru"}, "after": {"eV_against_the_top_on_the_structures_mesh": -0.5, "parting_C10–H13_Å": 2.31, "bonded": "O to 1 Ru (×2); C to 1 Ru (×2); H to 3 Ru"}}, "at_the_top": {"bonds_to_the_slab_Å": {"O6–Ru(s)": [2.08], "C7–Ru(s)": [2.19], "C9–Ru(s)": [2.46], "C10–Ru(s)": [2.31], "H13–Ru(s)": [1.72], "O14–Ru(s)": [2.06]}, "own_bonds_Å": {"C1–C5": 1.5, "C5–O6": 1.31, "C5–C7": 1.44, "C7–C9": 1.47, "C9–C10": 1.46, "C9–O14": 1.33}, "bader_charge_e": -0.86, "bader_charges_e": {"C1": -0.02, "C5": 0.66, "O6": -1.08, "C7": -0.13, "C9": 0.6, "C10": -0.12, "O14": -1.04}, "work_function_eV": {"clean": 5.3, "with_it": 4.44}, "d_band_centre_of_the_bonded_atoms_when_clean_eV": -1.46, "largest_move_of_a_slab_atom_Å": 0.09, "wavenumbers_cm-1": "772i 95 110 122 139 231 264 271 296 319 335 375 409 431 486 551 581 641 780 853 887 906 955 975 1073 1093 1124 1245 1255 1294 1332 1368 1383 1389 1447 1667 2488 2940 2995 3045 3054 3081", "structure_Å": "C1 0.00 0.00 2.73; H2 -0.78 -0.73 2.95; H3 0.23 0.61 3.62; H4 -0.43 0.79 2.03; C5 1.28 -0.61 2.23; O6 2.29 0.20 2.09; C7 1.40 -2.04 2.18; H8 0.58 -2.63 2.60; C9 2.68 -2.77 2.09; C10 3.97 -2.14 2.39; H11 3.90 -1.20 2.93; H12 4.67 -2.87 2.82; H13 4.89 -1.63 1.43; O14 2.60 -4.09 2.06; Ru(s) 2.49 0.38 0.03; Ru(s) 1.10 -1.98 0.02; Ru(s) 3.88 -2.00 0.08; Ru(s) 2.49 -4.35 0.02"}}, "run_times": ["a search for a fragment's poses with the learned potential PET-MAD (78 atoms): 223 s on 16 vCPUs (AMD EPYC).", "a search for a step's saddles with the learned potential PET-MAD (78 atoms): 1,100 s on 16 vCPUs (AMD EPYC).", "rev-vdW-DF2 search for a saddle and its ends in our DFT code, with the learned potential PET-MAD choosing the steps, 2 runs (78 atoms): 302 to 464 s each on 16 vCPUs (AMD EPYC).", "rev-vdW-DF2 relaxation of a slab in our DFT code (64 atoms): 29 s on 16 vCPUs (AMD EPYC).", "rev-vdW-DF2 single point on a slab in our DFT code, with a search for lower electronic states, 3 runs (64 to 78 atoms): 18 to 319 s each on 16 vCPUs (AMD EPYC).", "r²SCAN+rVV10 single point on a slab in our DFT code, with a search for lower electronic states, 2 runs (64 to 78 atoms): 115 to 153 s each on 16 vCPUs (AMD EPYC).", "optB88-vdW single point on a slab in our DFT code, with a search for lower electronic states, 2 runs (64 to 78 atoms): 35 to 62 s each on 16 vCPUs (AMD EPYC).", "RPBE single point on a slab in our DFT code, with a search for lower electronic states, 2 runs (64 to 78 atoms): 31 to 39 s each on 16 vCPUs (AMD EPYC).", "searches for saddles and their ends with a learned potential, and not DFT (78 atoms): 15 s on one shared H100.", "rev-vdW-DF2 force constants of an adsorbate by finite differences in our DFT code, 3 runs (78 atoms): 364 to 406 s each on 16 vCPUs (AMD EPYC)."]}